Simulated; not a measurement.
{"property": "migration barrier of a dopant or an impurity", "host": "TiSi2", "host_structure": "C54", "guest": "Mn", "defect": "Mn on a site of Ti, paired with a vacancy of Ti", "definition": "The highest point of the lowest path that was found on which the guest can travel without end in at least one direction, counted from the defect's lowest form (a form is a relaxed local minimum). As for diffusion in equilibrium, the path needn't pass through that form, though a guest that starts there has to get out of it first. Only paths on which the vacancy stays within 4.9 Å of the guest's site count, so the path has any way that the vacancy needs round the guest as well as their exchange. At most one host atom may be on a site of another element, and it has to stay near the guest. It leaves out the energy to form the vacancy.", "method": "Plane-wave PAW DFT in our DFT code, on the host's r²SCAN lattice, with the supercell fixed and all atoms free. Forms were relaxed from many starts and joined by climbing-image elastic bands, in r²SCAN at 420 eV, in 96 sites with 2×2×2 k-points. In all it took 43 relaxations and 71 bands in r²SCAN. r²SCAN's barrier is from single points on the deciding structures, at 520 eV with 4×4×4 k-points. The moments were free, from one start in which none was reversed. There is no zero-point, thermal, spin–orbit or added dispersion term.", "known_errors": "r²SCAN missed 10 measured activation energies of solutes in Cu and Al by 0.23 eV on average (at worst 0.56 too low). No other host was checked. The search can miss a lower form or path. A second one, with other random starts and twice the effort, moved 3 of 97 barriers by over 0.1 eV. VASP, on the same structures, came within 0.02 eV of 18 r²SCAN barriers of closed-shell defects in hosts with a gap, on average, and 0.11 at worst.", "migration_barrier_eV": {"r2SCAN": 4.08}, "r2SCAN_barrier_is_for_travel": "along [0 1 1]", "highest_hop_in_which_the_guest_moves": {"top_over_the_lowest_form_eV": {"r2SCAN": 2.69}, "top_over_its_own_lower_end_in_r2SCAN_as_relaxed_eV": 2.68}, "directions": {"about": "These are r²SCAN's as relaxed, and those by extent count from form A. Directions and planes are in the conventional cell, and stand for their equivalents, which together may span more dimensions than one path does. All but the lowest had a lighter search, and so are upper bounds.", "r2SCAN_barriers_by_extent_of_travel_eV": {"along [0 1 1]": 4.03, "in all three dimensions": 4.2}}, "path": {"about": "Structures and energies here are r²SCAN's as relaxed, before the final single points, and energies count from form A. A letter stands for all of a form's copies by symmetry, and a hop may be taken either way. Up to five of the lowest forms are listed, with those on the path. Other atoms than those named may lie well off their sites.", "forms": {"A": {"r2SCAN_energy_eV": 0.0, "is": "Mn on a site of Ti, with a site of Ti empty 3.2 Å from its own. Nearest to the guest are 10 Si at 2.48 to 2.76 Å."}, "B": {"r2SCAN_energy_eV": 0.19, "is": "Mn on a site of Ti, with a site of Ti empty 4.8 Å from its own. Nearest to the guest are 4 Si at 2.48 to 2.51 Å and 6 Si at 2.73 to 2.77 Å."}, "C": {"r2SCAN_energy_eV": 0.2, "is": "Mn on a site of Ti, with a site of Ti empty 4.9 Å from its own. Nearest to the guest are 10 Si at 2.49 to 2.77 Å."}, "D": {"r2SCAN_energy_eV": 0.24, "is": "Mn on a site of Ti, with a site of Ti empty 4.8 Å from its own. Nearest to the guest are 4 Si at 2.50 to 2.52 Å and 6 Si at 2.72 to 2.79 Å."}, "E": {"r2SCAN_energy_eV": 0.34, "is": "Mn on a site of Ti, with a site of Ti empty 4.7 Å from its own. Nearest to the guest are 4 Si at 2.49 to 2.51 Å and 6 Si at 2.73 to 2.95 Å."}}, "hops": [{"hop": 1, "between": ["A", "B"], "largest_moves": "Ti by 3.2 Å", "r2SCAN_energies_along_it_eV": [0.0, 0.44, 1.85, 3.43, 4.03, 3.64, 2.89, 1.16, 0.42, 0.19]}, {"hop": 2, "between": ["E", "B"], "largest_moves": "Ti by 3.3 Å", "r2SCAN_energies_along_it_eV": [0.34, 0.76, 1.96, 2.93, 4.03, 3.72, 2.34, 1.15, 0.5, 0.19], "is_the_highest": true}, {"hop": 3, "between": ["E", "C"], "largest_moves": "Ti by 3.2 Å", "r2SCAN_energies_along_it_eV": [0.34, 0.77, 2.05, 3.02, 3.9, 3.6, 2.3, 1.18, 0.44, 0.2]}, {"hop": 4, "between": ["A", "C"], "largest_moves": "Ti by 3.2 Å", "r2SCAN_energies_along_it_eV": [0.0, 0.44, 1.76, 3.31, 4.0, 3.71, 2.4, 1.2, 0.43, 0.2]}, {"hop": 5, "between": ["A", "A"], "largest_moves": "Mn by 3.2 Å", "r2SCAN_energies_along_it_eV": [0.0, 0.4, 1.37, 2.31, 2.68, 2.29, 1.35, 0.39, 0.0]}], "a_sequence_of_hops_that_repeats": [1, 2, 3, 4, 5], "at_the_highest_saddle": "Nearest to the guest are 10 Si at 2.47 to 2.85 Å."}, "r2SCAN_as_relaxed_by_sites_in_the_supercell_eV": {"96": 4.03}, "structures": {"about": "The cells are the host's r²SCAN ones. The atoms are those within 4.5 Å of the guest, in Å from it, as r²SCAN relaxed them. The saddle needn't lie beside the lowest form.", "space_group": "Fddd (70)", "conventional_cell_ang": [[4.78, 0.0, 0.0], [0.0, 8.231, 0.0], [0.0, 0.0, 8.519]], "supercell_ang": [[0.0, 8.231, -8.519], [0.0, -8.231, -8.519], [-9.56, 8.231, 0.0]], "lowest_form": ["Mn 0.00 0.00 0.00", "Si 1.17 0.69 2.07", "Si 1.16 -0.72 -2.07", "Si -1.19 -0.75 2.06", "Si -1.17 0.71 -2.10", "Si -0.09 -2.69 -0.10", "Si -2.38 1.31 0.00", "Si -2.31 -1.45 -0.11", "Si 2.39 1.33 -0.03", "Si 0.00 2.75 -0.02", "Si 2.39 -1.37 0.01", "Ti -1.19 2.05 2.12", "Ti 1.18 -2.09 2.10", "Ti 1.19 2.05 -2.15", "Si 1.19 3.37 2.10", "Si -1.19 3.34 -2.15", "Si -1.18 -3.39 2.11", "Si 1.17 -3.40 -2.17", "Si -3.58 0.69 2.11", "Si 3.56 0.69 -2.15", "Si 3.58 -0.73 2.12", "Si -3.58 -0.74 -2.16", "Si -0.10 -1.43 -4.18", "Si 0.00 1.30 4.24", "Si 0.00 -1.36 4.24", "Si -0.01 1.30 -4.26"], "highest_saddle": ["Mn 0.00 0.00 0.00", "Si 1.14 -0.67 -2.09", "Si 1.14 0.77 2.08", "Si -1.22 -0.68 2.08", "Si -2.31 1.00 0.13", "Si -1.19 0.90 -2.06", "Si -0.06 2.68 -0.02", "Si 2.36 -1.29 0.02", "Si -0.04 -2.71 -0.02", "Si 2.38 1.38 -0.01", "Si -2.47 -1.42 -0.03", "Ti 1.15 -2.02 2.12", "Ti -1.23 -1.98 -2.14", "Ti -1.26 2.10 2.11", "Ti 1.21 2.12 -2.14", "Si 1.14 -3.31 -2.16", "Si -1.24 -3.35 2.09", "Si 1.14 3.44 2.12", "Si 3.55 -0.66 2.14", "Si 3.56 0.78 -2.12", "Si -3.64 -0.69 -2.16", "Si -0.95 3.55 -2.22", "Si -3.65 0.80 2.20", "Ti -2.97 3.04 -1.04", "Si -0.02 -1.25 4.24", "Si -0.04 -1.26 -4.27", "Si -0.04 1.41 -4.24", "Si -0.04 1.40 4.25"]}, "warnings_in_any_run_including_those_set_aside": {"cutoff_below_recommended": "The cutoff of 420 eV is below the recommended 500 eV.", "neb_electronic_states": "The barrier may be based on energies from two different electronic states.", "lost_moment": "An atom or the cell lost its initial magnetic moment.", "neb_end_point": "The last end point is at least 2.936 eV higher than another geometry on the same side of the energy maximum, so the barrier from this end point is underestimated."}, "run_times": ["a stretch of the search, which is many r²SCAN relaxations and elastic bands, in our DFT code, 11 runs (95 atoms): 4,698 to 7,052 s each on 16 vCPUs (AMD EPYC).", "r²SCAN single point, at the higher cutoff and on the finer mesh, in our DFT code, 9 runs (95 atoms): 317 to 612 s each on 16 vCPUs (AMD EPYC)."]}